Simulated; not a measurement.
{"formula": "Sr4LaO(BO3)3", "space_group": "Cm", "property": "electric field gradients and quadrupole couplings", "method": {"name": "r²SCAN", "program": "dft", "known_error": "In our tests on 74 crystals, 83 quadrupole couplings of various elements lay typically 10% from the measured ones, and within 25% four times in five, though small ones can be far off."}, "notes": ["The gradients are for atoms at rest. Vzz is the tensor's principal value of largest size. A coupling is the size of eQVzz/h, for the isotope's tabulated quadrupole moment Q (Stone, IAEA, INDC(NDS)-0833, 2021). A site's number counts its element's sites in the structure's order.", "The remaining notes are on the crystal's structure and ground state.", "The gap in r²SCAN is typically 20 to 30% too narrow, by our tests."], "caution": "Some of these results are doubtful; see the notes after them.", "values": {"sites": {"Sr1": {"Vzz_1e21_V_per_m2": 6.48, "asymmetry": 0.2, "isotope": "87Sr", "quadrupole_coupling_size_MHz": 47.8, "highest_NQR_line_MHz": 7.94}, "Sr2": {"Vzz_1e21_V_per_m2": 2.47, "asymmetry": 0.99, "isotope": "87Sr", "quadrupole_coupling_size_MHz": 18.2, "highest_NQR_line_MHz": 2.77}, "La": {"Vzz_1e21_V_per_m2": -15.1, "asymmetry": 0.16, "isotope": "139La", "quadrupole_coupling_size_MHz": 75.4, "highest_NQR_line_MHz": 16.1}, "B1": {"Vzz_1e21_V_per_m2": 2.7, "asymmetry": 0.02, "Vzz_axis": "along c", "isotope": "11B", "quadrupole_coupling_size_MHz": 2.65, "highest_NQR_line_MHz": 1.33}, "B2": {"Vzz_1e21_V_per_m2": 2.65, "asymmetry": 0.09, "Vzz_axis": "at 89° to its shortest bond (to O)", "isotope": "11B", "quadrupole_coupling_size_MHz": 2.6, "highest_NQR_line_MHz": 1.3}, "O1": {"Vzz_1e21_V_per_m2": -0.75, "asymmetry": 0.52, "isotope": "17O", "quadrupole_coupling_size_MHz": 0.464, "highest_NQR_line_MHz": 0.133}, "O2": {"Vzz_1e21_V_per_m2": -5.06, "asymmetry": 0.87, "isotope": "17O", "quadrupole_coupling_size_MHz": 3.13, "highest_NQR_line_MHz": 0.847}, "O3": {"Vzz_1e21_V_per_m2": -5.66, "asymmetry": 0.64, "isotope": "17O", "quadrupole_coupling_size_MHz": 3.51, "highest_NQR_line_MHz": 0.984}, "O4": {"Vzz_1e21_V_per_m2": -6.19, "asymmetry": 0.59, "isotope": "17O", "quadrupole_coupling_size_MHz": 3.83, "highest_NQR_line_MHz": 1.08}, "O5": {"Vzz_1e21_V_per_m2": -5.52, "asymmetry": 0.59, "isotope": "17O", "quadrupole_coupling_size_MHz": 3.42, "highest_NQR_line_MHz": 0.968}, "O6": {"Vzz_1e21_V_per_m2": -5.62, "asymmetry": 0.84, "isotope": "17O", "quadrupole_coupling_size_MHz": 3.48, "highest_NQR_line_MHz": 0.944}}}, "structure": {"cell": {"a": 8.447, "b": 16.645, "c": 3.819, "beta": 101.97}, "sites": [["Sr", "4b", 0, 0.1126, 0], ["Sr", "4b", 0.117, 0.3171, 0.3282], ["La", "2a", 0.3605, 0, 0.6739], ["B", "2a", 0.7344, 0, 0.3733], ["B", "4b", 0.3092, 0.1928, 0.7549], ["O", "2a", 0.1956, 0, 0.0952], ["O", "2a", 0.5665, 0, 0.2866], ["O", "4b", 0.1587, 0.1699, 0.5666], ["O", "4b", 0.3182, 0.4281, 0.417], ["O", "4b", 0.3275, 0.264, 0.9432], ["O", "4b", 0.4427, 0.1442, 0.7507]], "relaxed_in": "r²SCAN", "starting_structure": "a calculated one from the Open Quantum Materials Database"}, "ground_state": {"method": "r²SCAN", "program": "dft", "energy_above_hull_meV_per_atom": 9, "magnetic_order": "none"}, "notes_on_the_results": {"notes": ["By Löwdin's projections, B1's p orbital along the axis of Vzz holds 0.55 electrons, and the two across it 0.65 each on average; B2's p orbital along the axis of Vzz holds 0.56 electrons, and the two across it 0.65 each on average. These counts move charge from anions to cations, so they compare only between sites with like neighbours, and to about 0.03 electron. In our tests an imbalance of under 0.2 electron followed the gradient poorly.", "Where the asymmetry is near 1, Vzz's sign and axis say little."]}, "run_times": {"this_property": ["r²SCAN single point with electric field gradients (18 atoms, 160 k-points): 13 s on 16 vCPUs (AMD EPYC).", "r²SCAN single point (18 atoms, 160 k-points): 15 s on 16 vCPUs (AMD EPYC).", "Together these used 7.5 vCPU-minutes."]}}